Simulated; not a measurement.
{"formula": "Au2PuBr6", "space_group": "C2/c", "property": "orbital make-up of the electronic states", "method": {"name": "r²SCAN+rVV10, with Löwdin's projections of the states", "program": "our DFT code", "known_error": "In our tests on 61 crystals, our DFT code and VASP agreed within 0.05 eV on a centre and 1 point on a share nine times in ten, but another choice of orbitals often changes a share by 10 to 60% of itself, and typically moves a centre by 0.1 eV, or by 0.3 for an early metal's d and 0.7 for a metal's p."}, "notes": ["Our DFT code projects the states on free atoms' orbitals, made orthogonal by Löwdin's method, and our own script averages over energy, so counts and shares are approximate.", "A shell's centre is the mean energy of the middle 80% of its filled states, over all its element's atoms, and its marks are the means around their 10% and 90% points. Its count includes its share of the bonds, so a formally empty shell has one too.", "Energies are from the Fermi level, and states are counted down to −12 eV, or −17 for Pu 6d and Br 4p. A shell may have gaps between its marks, so its centre is a mean and needn't be a level. Weight in a distant band can pull a mark far out, and the centre too.", "In reality the 5f states of Pu are much changed by spin–orbit coupling and by correlation, which are left out, so their figures are only a rough guide.", "Densities of states are of both spins, and are converged to about 5%, except beside narrow peaks and in dips. Those at the Fermi level are averaged over about 0.1 eV, so beside a steep edge they take in its tail.", "The rest of the states lies in shells that aren't named, such as most elements' outer s, or in no orbital, as between the atoms. Most metals' empty p shells aren't projected on, so their neighbours' counts and shares take in part of that weight.", "The d shell of Pu is wide enough to take in part of the neighbours' states, so its weight in the filled states and at the Fermi level can be too high.", "These states are calculated without spin–orbit coupling, which would split Au 5d and Br 4p.", "The remaining notes are on the crystal's structure and ground state.", "A partly filled 5f shell has several states in r²SCAN, and a calculation can end in one that is up to 0.1 eV per atom above the lowest, with another gap and another ranking of the magnetic orders.", "r²SCAN puts the filled 5f levels of plutonium too high and the empty ones too low, which can close a gap.", "Without a U, r²SCAN+rVV10 can turn an insulating oxide or halide with moments into a metal.", "r²SCAN+rVV10 can give a metal moments that are too large, or that the real one lacks, and can choose the wrong order."], "caution": "The crystal's structure or ground state is in some doubt; see the notes after the results.", "values": {"filled_shells": {"Au 5d": {"electrons_per_atom": 9.7, "centre_eV": -2.36, "lower_mark_eV": -4.4, "upper_mark_eV": -0.9}, "Pu 6d": {"electrons_per_atom": 2.2, "centre_eV": null, "lower_mark_eV": null, "upper_mark_eV": -1.7}, "Pu 5f": {"electrons_per_atom": 5.0, "centre_eV": -1.89, "lower_mark_eV": -2.8, "upper_mark_eV": -0.9}, "Br 4p": {"electrons_per_atom": 5.2, "centre_eV": -2.52, "lower_mark_eV": -4.4, "upper_mark_eV": -1.0}}, "states_at_the_fermi_level_per_eV_per_atom": 0.54, "mean_states_per_eV_per_atom_in_ranges_from_the_fermi_level": {"−1.5 to 0 eV": 0.99, "−0.3 to 0 eV": 0.75, "0 to 0.3 eV": 0.57, "0 to 1.5 eV": 0.23}, "shares_at_the_fermi_level_percent": {"Pu 5f": 54, "Au 5d": 19, "Br 4p": 18, "Pu 6d": 1, "the rest": 7}, "states_at_the_fermi_level_per_eV_per_atom_of_its_element": {"Au 5d": 0.47, "Pu 6d": 0.037, "Pu 5f": 2.62, "Br 4p": 0.15}}, "structure": {"cell": {"a": 13.024, "b": 13.009, "c": 6.766, "beta": 98.58}, "sites": [["Au", "8f", 0.1122, 0.003, 0.3298], ["Pu", "4e", 0, 0.3983, 0.25], ["Br", "8f", 0.1218, 0.4342, 0.6266], ["Br", "8f", 0.1227, 0.1336, 0.589], ["Br", "8f", 0.1276, 0.2641, 0.1159]], "relaxed_in": "r²SCAN+rVV10", "starting_structure": "a calculated one from the Alexandria database"}, "ground_state": {"method": "r²SCAN+rVV10", "program": "our DFT code", "energy_above_hull_meV_per_atom": 72, "magnetic_order": "antiferromagnetic", "kind_of_order_is_decided_in_this_method": false}, "notes_on_the_results": {"notes": ["Part of Pu 6d lies far down, among the s bands, which pull its lower mark down to −14.8 eV, and can pull its centre too, which comes out at −4.99 eV, so neither is given as a value.", "Within 1.5 eV of the Fermi level the density of states, per eV and atom and averaged over about 0.1 eV, is highest (1.91) at −1.45 eV. Unaveraged, it is under 0.002, as in a gap or a very light band, from about +0.73 to +1.48 eV.", "The remaining notes are on the crystal's structure and ground state.", "The crystal's relaxation moved far from the starting structure.", "The ground state's moments on plutonium are the spins alone, without the orbital moments that spin–orbit coupling brings. The real moments on plutonium, and their order, may be quite different, or they may vanish.", "The magnetic order is undecided, since the lowest states are too close to rank with confidence."]}, "run_times": {"this_property": ["Our DFT code, r²SCAN+rVV10 single point with density of states (36 atoms, 72 k-points, 280-point k-mesh for the density of states, spin-polarised): 14 min on 16 vCPUs (Intel Xeon)."]}}